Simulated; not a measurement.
{"formula": "Rb4NaCr3Br12", "space_group": "Im-3m", "property": "orbital make-up of the electronic states", "method": {"name": "r²SCAN+U+rVV10 (U = 1 eV on Cr), with Löwdin's projections of the states", "program": "our DFT code", "known_error": "In our tests on eleven compounds of Cr to Ni, VASP's U, which acts on other orbitals than our DFT code's, gave the d states 1 to 9 points more of the valence edge, in one made the lowest empty state another band's, and moved the d states' centre up by up to 0.4 eV and the anion's p down by up to 0.6 in the five where those were compared, while another choice of orbitals often changes a share by 10 to 60% of itself."}, "notes": ["Our DFT code projects the states on free atoms' orbitals, made orthogonal by Löwdin's method, and our own script averages over energy, so counts and shares are approximate.", "A shell's centre is the mean energy of the middle 80% of its filled states, over all its element's atoms, and its marks are the means around their 10% and 90% points. Its count includes its share of the bonds, so a formally empty shell has one too.", "Energies are from the Fermi level, and states are counted down to −17 eV. A shell may have gaps between its marks, so its centre is a mean and needn't be a level. Weight in a distant band can pull a mark far out, and the centre too.", "The U lowers the filled states of the shell that it acts on and raises the empty ones, so these figures depend on its size.", "Densities of states are of both spins, and are converged to about 5%, except beside narrow peaks and in dips. Those at the Fermi level are averaged over about 0.1 eV, so beside a steep edge they take in its tail.", "The empty d shell of Rb isn't projected on, though those of Ca, Sr and Ba are. So the other atoms' figures take in part of that weight, and can read up to about a fifth higher than they would beside one of those three.", "The rest of the states lies in shells that aren't named, such as most elements' outer s, or in no orbital, as between the atoms. Most metals' empty p shells aren't projected on, so their neighbours' counts and shares take in part of that weight.", "These states are calculated without spin–orbit coupling, which would split Br 4p and Rb 4p.", "The remaining notes are on the crystal's structure and ground state.", "r²SCAN+U+rVV10 can choose the wrong magnetic order, or give one to a crystal that really has none."], "caution": "The crystal's structure or ground state is in some doubt; see the notes after the results.", "structure": {"cell": {"a": 10.572}, "sites": [["Rb", "8c", 0.25, 0.25, 0.25], ["Na", "2a", 0, 0, 0], ["Cr", "6b", 0, 0.5, 0.5], ["Br", "12d", 0.25, 0, 0.5], ["Br", "12e", 0.2644, 0, 0]], "relaxed_in": "r²SCAN+U+rVV10 (U = 1 eV on Cr)", "starting_structure": "a calculated one from the Alexandria database"}, "values": {"filled_shells": {"Rb 4p": {"electrons_per_atom": 6.0, "centre_eV": -10.73, "lower_mark_eV": -10.8, "upper_mark_eV": -10.7}, "Cr 3d": {"electrons_per_atom": 4.6, "centre_eV": -2.68, "lower_mark_eV": -4.4, "upper_mark_eV": -1.1}, "Br 4p": {"electrons_per_atom": 5.6, "centre_eV": -2.94, "lower_mark_eV": -4.5, "upper_mark_eV": -1.7}}, "states_at_the_fermi_level_per_eV_per_atom": 0.077, "mean_states_per_eV_per_atom_in_ranges_from_the_fermi_level": {"−1.5 to 0 eV": 0.2, "−0.3 to 0 eV": 0.089, "0 to 0.3 eV": 0.061, "0 to 1.5 eV": 0.12}, "shares_at_the_fermi_level_percent": {"Cr 3d": 63, "Br 4p": 29, "the rest": 8}, "states_at_the_fermi_level_per_eV_per_atom_of_its_element": {"Cr 3d": 0.32, "Br 4p": 0.037}}, "ground_state": {"method": "r²SCAN+U+rVV10", "program": "our DFT code", "energy_above_hull_meV_per_atom": 10, "magnetic_order": "ferromagnetic"}, "notes_on_the_results": {"notes": ["Within 1.5 eV of the Fermi level the density of states, per eV and atom and averaged over about 0.1 eV, is highest (1.65) at the lower end of that range. Within 1.5 eV of the Fermi level it is lowest (0.022) at −1.20 eV.", "The remaining notes are on the crystal's structure and ground state.", "The Cr ions lie on a symmetry axis and, by a rough count from the net moment, may have their d level partly filled, and no run started from a Jahn–Teller distortion that alternates from ion to ion. So r²SCAN+U+rVV10 could have missed a gap that needs such a distortion, or an order of the orbitals or charges.", "The electrons with a U may settle in several states, and this is the lowest that a search found in this cell.", "The crystal comes out as a metal with its U, which suits insulators: a U favours moments, and an order of charges or orbitals that would open a gap can be missed."]}, "run_times": {"this_property": ["Our DFT code, r²SCAN+U+rVV10 single point with density of states (20 atoms, 5×5×5 k-mesh, 9×9×9 k-mesh for the density of states, spin-polarised): 75 s on 16 vCPUs (Intel Xeon)."]}}